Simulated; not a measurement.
{"formula": "Sb2Te2S", "space_group": "Pnma", "property": "Bader charges", "method": {"name": "r²SCAN+rVV10, with Bader's analysis of the density", "program": "our DFT code", "known_error": "In our tests on over 100 crystals, our DFT code's and VASP's mean charges of an element differed by 0.01 e in the median, and by about 0.3 e at most, in perchlorates, where our DFT code's match a calculation with all the electrons."}, "notes": ["Sites are numbered by element in the order of the structure's list, and are given only where an element's atoms differ by 0.05 e or more.", "A Bader charge is not an oxidation state: in a salt it's usually smaller, and in an alloy it also counts how the atoms share the space.", "Our own script averages the atoms' charges, and gives any maximum of the density on a bond between two like atoms of a non-metal or metalloid to those atoms.", "The values leave out spin–orbit coupling.", "The remaining notes are on the crystal's structure and ground state.", "Without spin–orbit coupling, a narrow gap in r²SCAN+rVV10 of a compound of Sb, Te, Hg or Tl can be too wide as well as too narrow."], "caution": "The crystal's structure or ground state is in some doubt; see the notes after the results.", "values": {"mean_charges_e": {"Sb": 0.8, "Te": -0.38, "S": -0.85}, "charges_of_unlike_sites_e": {"Sb1": 0.83, "Sb2": 0.78}, "mean_basin_volumes_Å3": {"Sb": 25.6, "Te": 39.5, "S": 28.8}}, "structure": {"cell": {"a": 9.621, "b": 6.054, "c": 10.923}, "sites": [["Sb", "4c", 0.0629, 0.25, 0.2275], ["Sb", "4c", 0.174, 0.25, 0.5832], ["Te", "4c", 0.3692, 0.25, 0.0688], ["Te", "4c", 0.4574, 0.25, 0.6632], ["S", "4c", 0.2623, 0.25, 0.3717]], "relaxed_in": "r²SCAN+rVV10", "starting_structure": "a calculated one from the Alexandria database"}, "ground_state": {"method": "r²SCAN+rVV10", "program": "our DFT code", "energy_above_hull_meV_per_atom": 69, "magnetic_order": "none"}, "notes_on_the_results": {"notes": ["The remaining notes are on the crystal's structure and ground state.", "Another structure of this formula, one built by analogy with a form of Sb₂Te₂Se, in space group R-3m, whose strongest bonds, judged by their lengths, form layers, lies 67 meV per atom below the crystal.", "The ground state's band edges weren't searched for again with spin–orbit coupling, so its gap with that may be too wide."]}, "run_times": {"this_property": ["Our DFT code, r²SCAN+rVV10 single point with Bader charges (20 atoms, 60 k-points): 20 s on 16 vCPUs (AMD EPYC)."]}}